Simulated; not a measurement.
{"formula": "LiBaCrF6", "space_group": "P2_1/c", "property": "refractive index and optical absorption", "method": {"name": "r²SCAN+U by independent particles, moved to HSE06's gap, without excitons, local fields, phonons or spin–orbit coupling", "program": "dft", "known_error": "We have no test on magnets, and in our tests on 54 other crystals with direct gaps over 1.2 eV, it missed the refractive index measured below the gap by 3% on average."}, "notes": ["In a magnet one shift for all transitions is crude, and those within an ion's own shell, which colour many such crystals, are missing.", "The onsets share the error of HSE06's gap. In our tests on 44 magnetic insulators of 3d metals, HSE06 missed the measured gap, mostly an edge of absorption, by 0.7 eV on average, and was usually too wide.", "Coordinates of k are in the reciprocal axes of the conventional cell.", "The remaining notes are on the crystal's structure and ground state.", "In our tests on five chlorides and bromides, the gap in r²SCAN with a U was up to 1.5 eV too narrow. We have tested no fluoride, whose gap may be several eV too narrow.", "r²SCAN+U can choose the wrong magnetic order, or give one to a crystal that really has none."], "caution": "The crystal's structure or ground state is in some doubt; see the notes after the results.", "values": {"refractive_index_at_long_wavelengths": 1.51, "electronic_permittivity": 2.29, "refractive_index_at_589_nm": 1.52, "refractive_index_at_589_nm_by_polarisation": {"along b": 1.52, "at 19° from a": 1.52, "at 18° from c": 1.53}, "birefringence_at_long_wavelengths": 0.015, "birefringence_at_589_nm": 0.015, "abbe_number": 81, "onset_of_direct_absorption_at_1_per_μm_eV": 6.09, "onset_above_band_gap_eV": 0.18, "onset_of_direct_absorption_at_10_per_μm_eV": 8.52, "direct_absorption_at_589_nm_per_μm": 0, "efficiency_of_an_ideal_solar_cell_0.5_μm_thick_by_direct_absorption_percent": 0.0}, "structure": {"cell": {"a": 5.379, "b": 10.381, "c": 8.618, "beta": 91.04}, "sites": [["Li", "4e", 0.2403, 0.0899, 0.1791], ["Ba", "4e", 0.3021, 0.6862, 0.0029], ["Cr", "4e", 0.2393, 0.0876, 0.7685], ["F", "4e", 0.077, 0.6598, 0.6941], ["F", "4e", 0.1032, 0.5826, 0.2922], ["F", "4e", 0.1649, 0.0921, 0.5504], ["F", "4e", 0.3398, 0.104, 0.979], ["F", "4e", 0.3971, 0.2476, 0.242], ["F", "4e", 0.4605, 0.5053, 0.7989]], "relaxed_in": "r²SCAN+U (U = 1 eV on Cr)", "starting_structure": "a calculated one from the Materials Project"}, "ground_state": {"method": "r²SCAN+U", "program": "dft", "energy_above_hull_meV_per_atom": 3, "magnetic_order": "ferromagnetic", "kind_of_order_is_decided_in_this_method": false}, "notes_on_the_results": {"notes": ["Every transition is moved up by 1.77 eV, which makes the least direct gap 5.92 eV, as in HSE06. That is also its band gap, to within 0.02 eV.", "The transition across r²SCAN+U's least direct gap, at the zone-boundary point k = (0.5, 0, 0), is forbidden or nearly so: its Kane energy 2|p|²/m is under 0.01 eV. The first transition at that point whose mean Kane energy is 1 eV or more lies 3.03 eV higher.", "The polarisations' onsets lie close together: their spread, from where one reaches 1 per μm to where all do, is 0.07 eV.", "Up to 13 eV, the mean ε₂, smoothed, has peaks of 1.7 at 9.3 eV and 3.1 at 10.1 eV.", "The remaining notes are on the crystal's structure and ground state.", "The magnetic order is undecided, since the lowest states are too close to rank with confidence.", "The gap depends on the order: in r²SCAN+U and on the same k-points, another state, with opposed spins and no net moment, has a gap that is 0.10 eV wider."]}, "run_times": {"this_property": ["HSE06 single point with band energies (36 atoms, 12 k-points, bands at 8 k-points, spin-polarised): 2.2 min on 16 vCPUs (AMD EPYC).", "r²SCAN+U single point with independent-particle optics, 2 runs (36 atoms, 84 k-points, spin-polarised): 85 s (1 k-point for the optics, 101 empty bands) and 26 min (145 empty bands) on 16 vCPUs (AMD EPYC).", "Together these used 7.8 vCPU-hours."]}}